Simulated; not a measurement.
{"formula": "Ra2ThS6", "space_group": "P4_2/nmc", "property": "electric field gradients and quadrupole couplings", "method": {"name": "r²SCAN+rVV10", "program": "dft", "known_error": "In our tests on 74 crystals, 83 quadrupole couplings of various elements lay typically 10% from the measured ones, and within 25% four times in five, though small ones can be far off."}, "notes": ["The gradients are for atoms at rest. Vzz is the tensor's principal value of largest size. A coupling is the size of eQVzz/h, for the isotope's tabulated quadrupole moment Q (Stone, IAEA, INDC(NDS)-0833, 2021). A site's number counts its element's sites in the structure's order.", "Spin–orbit coupling is left out, which can move the gradients at and beside Th. In our tests it moved some heavy elements' by next to nothing, and Bi's in Bi₂Se₃ by over half.", "We haven't compared a gradient at Ra and Th with measurement, so the known error doesn't cover it.", "The remaining notes are on the crystal's structure and ground state.", "Nearly all the compounds of Ra from which the hull is built are copies of like elements' compounds, so a missing competing phase is likelier than usual.", "The gap in r²SCAN+rVV10 is typically 20 to 30% too narrow, by our tests."], "structure": {"origin_choice": 2, "cell": {"a": 5.577, "c": 16.223}, "sites": [["Ra", "4c", 0.75, 0.25, 0.1141], ["Th", "2a", 0.75, 0.25, 0.75], ["S", "4d", 0.25, 0.25, 0.2267], ["S", "8g", 0.25, 0.5629, 0.4164]], "relaxed_in": "r²SCAN+rVV10", "starting_structure": "a guess, made by putting other elements into another crystal's structure, with its cell estimated from like compounds, by learned potentials and a fit to DFT's volumes"}, "values": {"sites": {"Ra": {"Vzz_1e21_V_per_m2": 13.2, "asymmetry": 0.6}, "Th": {"Vzz_1e21_V_per_m2": 4.94, "asymmetry": 0.0, "isotope": "229Th", "quadrupole_coupling_size_MHz": 371, "highest_NQR_line_MHz": 111}, "S1": {"Vzz_1e21_V_per_m2": 2.61, "asymmetry": 0.65, "Vzz_axis": "at right angles to c", "isotope": "33S", "quadrupole_coupling_size_MHz": 4.38, "highest_NQR_line_MHz": 2.34}, "S2": {"Vzz_1e21_V_per_m2": 26.4, "asymmetry": 0.2, "Vzz_axis": "towards a neighbouring S", "isotope": "33S", "quadrupole_coupling_size_MHz": 44.3, "highest_NQR_line_MHz": 22.3}}}, "ground_state": {"method": "r²SCAN+rVV10", "program": "dft", "energy_above_hull_meV_per_atom": 0, "magnetic_order": "none"}, "notes_on_the_results": {"notes": ["By Löwdin's projections, S1's p orbital along the axis of Vzz holds 1.58 electrons, and the two across it 1.58 each on average; S2's p orbital along the axis of Vzz holds 1.04 electrons, and the two across it 1.69 each on average. These counts move charge from anions to cations, so they compare only between sites with like neighbours, and to about 0.03 electron. In our tests such counts followed large changes of a gradient, but not always those of about 10%."]}, "run_times": {"this_property": ["r²SCAN+rVV10 single point with electric field gradients (18 atoms, 100 k-points): 46 s on 4 vCPUs (Intel Xeon).", "r²SCAN+rVV10 single point (18 atoms, 100 k-points): 66 s on 4 vCPUs (Intel Xeon).", "Together these used 7.5 vCPU-minutes."]}}